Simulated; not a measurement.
{"formula": "Cd2SnSiAs4", "space_group": "I-4", "property": "lattice thermal conductivity", "of": {"temperature_K": 600}, "method": {"name": "the phonons' Boltzmann equation with three-phonon, four-phonon and isotope scattering, and wave-like tunnelling between branches, on forces from r²SCAN+rVV10", "program": "The DFT code, phono3py 4.13 and FourPhonon 1.3, with our own scripts for the force constants", "known_error": "In our test of r²SCAN near 300 K on 44 crystals that are bonded in three dimensions, it lay typically 13% above single crystals' measured values and 50% above polycrystals', and one in ten was off by a factor of 2."}, "notes": ["Sn and Si are ordered here on sites with like surroundings, over which a real sample may mix them at random. The conductivity is the ordered model's. Scattering by disorder is left out, so the disordered alloy's may be several times lower, above all where it mixes unlike masses.", "The conductivity is a mean over directions, for the perfect lattice as it is at 0 K, whether or not that survives to this temperature.", "The force constants were fitted to the forces in 178 randomly displaced supercells, with Born charges found by perturbation theory with r²SCAN.", "The strongest bonds set the cubic forces' share, which says little of a loosely held atom.", "The carriers' medians are weighted by the heat that each mode carries, and that of the free path needn't be the product of the other two. These medians follow whichever modes still carry the heat, so more scattering can raise them.", "Branches are counted from the lowest at each wavevector.", "The phonons' mesh has 1,210 wavevectors, and a listed mode's share of the heat is that of all its equivalent wavevectors together. The modes nearest Γ also stand for the longer waves that the mesh misses, so their shares, and those of the lowest frequencies, depend on the mesh. The four-phonon rates are sampled at random, so the lifetime and share of a mode that is scattered mostly that way can be far off.", "Tunnelling between branches is in the conductivity, and is left out of the shares of the heat and of the medians.", "The grains' walls are taken to scatter every phonon. The values by axis within one grain have the bulk crystal's tunnelling.", "An element's sites are numbered in the order in which the structure lists them.", "Wavevectors q are in the reciprocal axes of the conventional cell.", "The values leave out spin–orbit coupling."], "caution": "The crystal's structure or ground state is in some doubt; see the notes after the results.", "structure": {"cell": {"a": 6, "c": 11.447}, "sites": [["Cd", "2a", 0, 0, 0], ["Cd", "2c", 0, 0.5, 0.25], ["Sn", "2b", 0, 0, 0.5], ["Si", "2d", 0, 0.5, 0.75], ["As", "8g", 0.2279, 0.2697, 0.6333]], "relaxed_in": "r²SCAN+rVV10", "starting_structure": "a calculated one, made by putting other elements into a structure from the Materials Project or the Crystallography Open Database and relaxing it with the learned potential PET-OMat"}, "values": {"conductivity_W_per_m_K": 2.6, "conductivity_by_axis_W_per_m_K": {"a": 2.7, "b": 2.7, "c": 2.5}, "isotopically_pure_conductivity_W_per_m_K": 2.6, "conductivity_in_100_nm_grains_W_per_m_K": 1.5, "conductivity_by_axis_within_one_100_nm_grain_W_per_m_K": {"a": 1.5, "b": 1.5, "c": 1.3}, "frequency_below_which_heat_is_carried_in_100_nm_grains_cm-1": {"50%": 40, "90%": 102}, "percent_of_heat_by_the_lowest_three_branches_in_100_nm_grains": 60, "lattice_thermal_diffusivity_mm2_per_s": 1.7, "isochoric_heat_capacity_MJ_per_m3_K": 1.58, "heat_carriers": {"median_free_path_nm": 93, "median_speed_km_per_s": 2.1, "median_lifetime_ps": 33, "percent_of_heat_capacity_that_carries_half_the_heat": 0.39}, "frequency_below_which_heat_is_carried_cm-1": {"50%": 27, "90%": 79}, "percent_of_heat_by_frequency_cm-1": {"0 to 20": 25, "20 to 40": 46, "40 to 60": 13, "60 to 80": 7, "80 to 100": 3, "100 to 120": 3, "over 120": 3}, "percent_of_heat_by_branch": {"1": 31, "2": 27, "3": 20, "4": 2, "5": 7, "6": 3, "7 to 24": 11}, "modes_that_carry_the_most_heat": [{"branch": 3, "at": "q = (1/11, 0, 0)", "equivalent_wavevectors": 4, "frequency_cm-1": 21, "speed_km_per_s": 4.1, "lifetime_ps": 90, "percent_of_heat": 6.9}, {"branch": 2, "at": "q = (1/11, 0, 0)", "equivalent_wavevectors": 4, "frequency_cm-1": 14, "speed_km_per_s": 2.5, "lifetime_ps": 180, "percent_of_heat": 5.3}, {"branch": 3, "at": "q = (0, 0, 1/5)", "equivalent_wavevectors": 2, "frequency_cm-1": 23, "speed_km_per_s": 3.8, "lifetime_ps": 96, "percent_of_heat": 3.9}, {"branch": 1, "at": "q = (1/11, 0, 1/5)", "equivalent_wavevectors": 8, "frequency_cm-1": 13, "speed_km_per_s": 1.7, "lifetime_ps": 140, "percent_of_heat": 3.6}, {"branch": 3, "at": "q = (1/11, 0, 1/5)", "equivalent_wavevectors": 8, "frequency_cm-1": 33, "speed_km_per_s": 4.0, "lifetime_ps": 26, "percent_of_heat": 3.6}, {"branch": 1, "at": "q = (1/11, 0, 0)", "equivalent_wavevectors": 4, "frequency_cm-1": 12, "speed_km_per_s": 2.4, "lifetime_ps": 130, "percent_of_heat": 3.4}, {"branch": 2, "at": "q = (1/11, 0, 1/5)", "equivalent_wavevectors": 8, "frequency_cm-1": 20, "speed_km_per_s": 2.5, "lifetime_ps": 49, "percent_of_heat": 2.6}, {"branch": 1, "at": "q = (1/11, 1/11, 0)", "equivalent_wavevectors": 4, "frequency_cm-1": 14, "speed_km_per_s": 1.9, "lifetime_ps": 170, "percent_of_heat": 2.4}], "heat_capacity_weighted_anharmonic_linewidth_percent_of_frequency": 3.0, "cubic_forces_at_classical_thermal_displacements_percent_of_harmonic": 25, "four_phonon_percent_of_heat_carrying_phonons_scattering": 25, "tunnelling_percent_of_conductivity": 4}, "ground_state": {"method": "r²SCAN+rVV10", "program": "dft", "energy_above_hull_meV_per_atom": 2, "magnetic_order": "none"}, "notes_on_the_results": {"notes": ["The conductivity would be 36% higher without four-phonon scattering, and 1% lower in the relaxation-time approximation.", "Our own correction for the longest sound waves, which phono3py's mesh samples poorly, gives 16% of the conductivity.", "Tunnelling isn't calculated again for the mean values without four-phonon scattering, with one isotope of each element and in grains, but is held at 0.11 W/(m K).", "By the fitted force constants, the lowest optical mode at Γ is 44 cm⁻¹, moving the atoms mostly perpendicular to c, with 60% of its kinetic energy on Cd (35% on Cd2 and 25% on Cd1) and 32% on As; and the lowest mode of the waves that double the cell, at the zone-boundary point q = (0, 0, 1), is 39 cm⁻¹, moving the atoms mostly perpendicular to c, with 67% of its kinetic energy on Cd (42% on Cd2 and 24% on Cd1) and 32% on As. Under 40 cm⁻¹ the fit can be off by tens of cm⁻¹, and can hide a weak instability.", "A separate calculation of its harmonic spectrum, by frozen waves, found no imaginary mode at its own wavevectors.", "The remaining notes are on the crystal's structure and ground state.", "At its size, the gap in r²SCAN+rVV10 is typically 20 to 40% too narrow, by our tests, and can be under half the real one."]}, "run_times": {"this_property": ["Drawing of randomly displaced supercells: 2 s on 4 vCPUs (AMD EPYC).", "r²SCAN+rVV10 single point, 144 runs: from 8 s (40 atoms, 6 k-points) to 26 s (40 atoms, 16 k-points) on 16 vCPUs (AMD EPYC), summing to 32 min.", "r²SCAN+rVV10 single point, 38 runs (24 atoms): from 19 s (9 k-points) to 27 s (12 k-points) on 4 vCPUs (AMD EPYC), summing to 15 min.", "r²SCAN DFPT permittivity and Born charges with their ground state (8 atoms, 200 k-points, further k-points of its own for the field's response): 2.1 min on 16 vCPUs (AMD EPYC).", "phono3py and FourPhonon, phonon Boltzmann transport with three-phonon scattering and randomly sampled four-phonon processes, after a fit of force constants to given forces (8 atoms, 1,210 three-phonon q-points): 3.0 min on 16 vCPUs (AMD EPYC).", "Together these used 11 vCPU-hours."]}}